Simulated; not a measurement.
{"formula": "Y5HfP6", "space_group": "C2/m", "property": "Bader charges", "method": {"name": "r²SCAN, with Bader's analysis of the density", "program": "our DFT code", "known_error": "In our tests on over 100 crystals, our DFT code's and VASP's mean charges of an element differed by 0.01 e in the median, and by about 0.3 e at most, in perchlorates, where our DFT code's match a calculation with all the electrons."}, "notes": ["A Bader charge is not an oxidation state: in a salt it's usually smaller, and in an alloy it also counts how the atoms share the space.", "Our own script averages the atoms' charges, and gives any maximum of the density on a bond between two like atoms of a non-metal or metalloid to those atoms.", "Electrons between the atoms, as in an electride, count as an atom's unless the density has a maximum there.", "The values leave out spin–orbit coupling."], "structure": {"cell": {"a": 6.852, "b": 11.86, "c": 6.852, "beta": 109.52}, "sites": [["Y", "2a", 0, 0, 0], ["Y", "4g", 0, 0.3309, 0], ["Y", "4h", 0, 0.166, 0.5], ["Hf", "2d", 0, 0.5, 0.5], ["P", "4i", 0.2604, 0, 0.7433], ["P", "8j", 0.2412, 0.3393, 0.742]], "relaxed_in": "r²SCAN", "starting_structure": "a calculated one from the Alexandria database"}, "values": {"mean_charges_e": {"Y": 1.82, "Hf": 1.96, "P": -1.85}, "mean_basin_volumes_Å3": {"Y": 14.8, "Hf": 14.0, "P": 29.0}}, "ground_state": {"method": "r²SCAN", "program": "our DFT code", "energy_above_hull_meV_per_atom": 2, "magnetic_order": "none"}, "run_times": {"this_property": ["Our DFT code, r²SCAN single point with Bader charges (12 atoms, 360 k-points): 19 s on 16 vCPUs (AMD EPYC)."]}}